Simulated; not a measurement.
{"material": "anatase TiO₂ with 3 Hf for Ti in 8 formula units, with its cations in a quasi-random order, stress-free", "wanted": "its permittivity, soft modes and gap, as a capacitor's dielectric", "series": ["anatase TiO₂ with 3 M for Ti in 8 formula units, with its cations in a quasi-random order, stress-free: M changes", "anatase TiO₂ with n times 1 Hf for Ti, with its cations in a quasi-random order, stress-free: the share changes"], "method": "Plane-wave PAW DFT in VASP 6.6.1 (a patched build, r10), at 0 K and without spin, in a neutral periodic cell, Ti₅Hf₃O₁₆. It has a cutoff of 600 eV, mostly the GW potentials, a correction for Pulay stress, and 8 k-points, moved a quarter of a step off Γ. Its cations' order is the one in that cell whose pair correlations are nearest to a random alloy's. The learned potential PET-MAD searched for distortions from 34 shaken starts, and PBEsol relaxed its lowest 2 minima and went on from the lowest. Each functional relaxed the atoms and the lattice itself, and went on downhill wherever a vibration at Γ was unstable, alone or with a strain, whose stiffness was taken from the learned potential. So only distortions with this cell's period were tried. Force constants are by central differences: along all 69 directions in PBEsol, and along the soft and polar ones (15 in r²SCAN+rVV10 and 15 in the LDA) in the others, with PBEsol's between the rest. Optical permittivities and Born charges are by perturbation theory, which VASP doesn't have for meta-GGAs. So each permittivity that is labelled r²SCAN+rVV10 has that functional's structure and forces, but PBEsol's optical part and Born charges on that structure. For fields of 1 MV/cm, the atoms are relaxed at fixed strain under the field's forces on their zero-field Born charges, with the symmetry that the field leaves. Gaps are on a finer mesh through Γ. A hybrid's is for the r²SCAN+rVV10 structure, as PBEsol's gap there plus the hybrid's change from it on a coarse mesh. The dielectric-dependent hybrid is PBE0 with its share of exact exchange set to 1 over PBEsol's mean optical permittivity there.", "definitions": "Permittivities are relative and at fixed strain, for one domain with classical ions at 0 K, and have no part from moving walls, hopping defects or carriers. a, b and c are the conventional axes of the ideal anatase structure, as this cell deforms them. Where it shears them, values along a, b and c are along the three perpendicular directions that lie nearest to them. A mean is a third of the trace. A numerical range is for every force constant being 0.1 eV/Å² stiffer or softer, and a permittivity is given as over a value where a direction that carries a dipole is too flat to resolve. The permittivity between two fields is the change in electric displacement over the change in field, each applied to the relaxed cell. An axis's soft mode is the lowest transverse vibration that gives at least a tenth of the ions' permittivity along it, or else the one that gives most. Where several give about a tenth, a slight change in the forces can change which that is. A negative frequency is an imaginary one. A polar distortion is one that allows a polarisation which the ions on their ideal sites wouldn't, and may be only a dopant's off-centring. Shifts are from the nearest ideal sites, less the anions' mean shift. Their polarisation has no part from the electrons, and includes that of the atoms that move around a dopant or vacancy, which isn't ferroelectricity. Space groups hold within 0.012 Å, and coordinations are Hoppe's effective ones. A cell's framework is the bonds of the cations on Ti's sites, up to 1.3 times each one's mean length. The cell counts as its phase while it keeps most of the ideal framework's bonds, gains few others, and keeps roughly its shape, so it may be tilted, distorted, or rebuilt around a dopant.", "known_errors": ["Against measurements, where the first method is judged by marks that were set beforehand. In these checks alone, a cell with any polar distortion counts as having a 1/ε of 0, since none of the measured crystals is ferroelectric.", "1/ε of rutile, anatase, SnO₂ and GeO₂ at room temperature, in r²SCAN+rVV10, PBEsol and the LDA: 7 values are off by a mean 27%, 31% and 21%, or with signs −23%, −31% and −19% (mark 20%). That misses.", "1/ε of rutile, titanates and BaZrO₃ under 50 K, in r²SCAN+rVV10, PBEsol and the LDA: 6 values are off by a mean 32%, 49% and 31%, or with signs −27%, −49% and −2.7% (mark 20%). That misses.", "1/ε between undoped oxides or their axes, in r²SCAN+rVV10, PBEsol and the LDA: 20 changes are off by 23%, 24% and 26% of their mean size (mark 50%); the sign is right in 20, 20 and 20 of 20 (mark 80%). That passes. Scored again afterwards, with each polar cell's own permittivity: 20 changes are off by 24%, 26% and 26% of their mean size; the sign is right in 20, 19 and 20 of 20.", "1/ε with doping or alloying, in rutile, perovskites and MgO, where Al in rutile has only a sign, in r²SCAN+rVV10, PBEsol and the LDA: 7 changes are off by 132%, 122% and 136% of their mean size (mark 50%); the sign is right in 8, 5 and 7 of 10 (mark 80%). That misses. Scored again afterwards, with each polar cell's own permittivity: 7 changes are off by 62%, 72% and 63% of their mean size; the sign is right in 8, 6 and 7 of 10.", "SrTiO₃'s permittivity between ±1 MV/cm at room temperature, from a fit that is probably extrapolated, and which of two directions in rutile a field lowers more, in r²SCAN+rVV10, PBEsol and the LDA: 1 value is off by 39%, 54% and 17%, or with signs 39%, 54% and 17% (mark 30%); the sign is right in 1, 1 and 1 of 1 (mark 100%). That misses.", "Undoped oxides' soft modes at room temperature, in r²SCAN+rVV10, PBEsol and the LDA: 11 values are off by a mean 17%, 27% and 15%, or with signs −14%, −27% and −9% (mark 15%). That misses.", "Undoped oxides' lattice constants at room temperature, in r²SCAN+rVV10, PBEsol and the LDA: 12 values are off by a mean 0.2%, 0.3% and 1.2%, or with signs −0.2%, −0.3% and −1.2% (mark 0.5%). That passes.", "Undoped oxides' optical permittivity, which for the first method is PBEsol's on its structure, in r²SCAN+rVV10, PBEsol and the LDA: 7 values are off by a mean 15%, 16% and 15%, or with signs 15%, 16% and 15% (mark 10%). That misses.", "Undoped oxides' gaps, mostly optical ones, in HSE06, the dielectric-dependent hybrid, r²SCAN+rVV10, PBEsol and the LDA: 18 values are off by a mean 8%, 6%, 29%, 42% and 40%, or with signs −2.6%, 3.0%, −29%, −42% and −40% (mark 10%); 11 changes are off by 38%, 20%, 38%, 48% and 43% of their mean size (mark 50%); the sign is right in 10, 11, 10, 9 and 10 of 11 (mark 80%). That passes.", "A ferroelectric cell's permittivity is that of one frozen domain. So a dopant or strain that makes it more polar can lower it here, and yet raise it at room temperature, by bringing the Curie point nearer. No such permittivity has a check against measurements.", "A finer k-mesh moved a soft mode's force constant by up to 0.1 eV/Å² in rutile, anatase and SrTiO₃, which is about 3% of a permittivity of 100, and 30% of one of 1,000. Equivalent axes can differ by as much. Four cases were repeated whole on finer meshes, which moved their gaps by under 1%.", "In the first 63 repeats in Quantum ESPRESSO, with other potentials, PBEsol's 1/ε differed by a median 3%. Soft crystals differed more: KTaO₃'s permittivity was about 330 here and 2,500 there, and BaO's 109 and 75.", "A doped cell is one arrangement, and not an average over them. So the arrangement, and the cell's shape, can decide the sign of a change, and of a trend with the share.", "The learned potential slightly favours polar forms. Of the first 135 cells that were searched again from another seed, two ended lower, by 1 and 4 meV per formula unit. "], "doubts": ["Some of these results are doubtful; see the notes after them."], "static_permittivity_along_a_b_c": {"r²SCAN+rVV10": [129, 129, 22.3], "PBEsol": [177, 177, 26.7], "LDA": [72.3, 72.3, 20.8]}, "mean_static_permittivity": {"r²SCAN+rVV10": 93.6, "PBEsol": 127, "LDA": 55.1}, "principal_static_permittivities": {"r²SCAN+rVV10": [21.6, 100, 159], "PBEsol": [22.7, 106, 252], "LDA": [20.7, 66.9, 77.8]}, "optical_permittivity_along_a_b_c": {"PBEsol on the r²SCAN+rVV10 structure": [5.75, 5.75, 5.29], "PBEsol": [5.72, 5.72, 5.28], "LDA": [5.77, 5.77, 5.3]}, "along b (the most polarisable axis in PBEsol)": {"static_permittivity's_numerical_range": {"r²SCAN+rVV10": [108, 176], "PBEsol": [134, 328], "LDA": [66.7, 81.7]}, "permittivity_between_fields_of_±1_MV_per_cm": {"r²SCAN+rVV10": 69.0, "PBEsol": 76.0, "LDA": 57.3}, "polarisation_gained_in_each_field_uC_per_cm2": {"r²SCAN+rVV10": [5.25, 6.79], "PBEsol": [5.18, 8.11], "LDA": [4.69, 5.28]}, "energy_stored_in_each_field_J_per_cm3": {"r²SCAN+rVV10": [2.11, 2.56], "PBEsol": [1.99, 2.52], "LDA": [2.09, 2.36]}}, "soft_mode_along_a_b_c_per_cm": {"r²SCAN+rVV10": [36, 36, 280], "PBEsol": [30, 30, 30], "LDA": [41, 41, 287]}, "its_share_of_the_ions'_permittivity": {"r²SCAN+rVV10": [0.36, 0.36, 0.29], "PBEsol": [0.51, 0.51, 0.17], "LDA": [0.12, 0.12, 0.28]}, "the_cell's_lowest_and_highest_optical_vibration_per_cm": {"PBEsol": [30, 823]}, "gap_eV": {"r²SCAN+rVV10": 2.65, "PBEsol": 2.28, "LDA": 2.25, "HSE06": 3.82, "dielectric-dependent hybrid": 3.9}, "dielectric-dependent_hybrid's_share_of_exact_exchange": 0.179, "space_group": {"r²SCAN+rVV10": "P2, barely polar", "PBEsol": "P2, whose arrangement is itself polar", "LDA": "P2, barely polar"}, "a_b_c_A": {"r²SCAN+rVV10": [3.849, 3.849, 9.953], "PBEsol": [3.845, 3.845, 9.988], "LDA": [3.817, 3.817, 9.909]}, "angles_deg": {"r²SCAN+rVV10": [89.9, 89.9, 90.1], "PBEsol": [89.9, 89.9, 90.1], "LDA": [89.9, 89.9, 90.1]}, "volume_per_formula_unit_A3": {"r²SCAN+rVV10": 36.87, "PBEsol": 36.91, "LDA": 36.08}, "mean_polar_shift_of_Ti_along_a_b_c_A": {"r²SCAN+rVV10": [-0.005, 0.005, 0.0], "PBEsol": [-0.009, 0.009, 0.0], "LDA": [-0.003, 0.003, 0.0]}, "polarisation_of_the_ions'_shifts_by_formal_charges_uC_per_cm2": {"r²SCAN+rVV10": 0.6, "PBEsol": 1.2, "LDA": 0.4}, "what_explains_them_in_r²SCAN+rVV10": {"by_element": {"Hf": {"mean_bond_A": 2.057, "shortest_bond_A": 2.032, "coordination": 6.0, "largest_shift_A": 0.07, "mean_PBEsol_born_charge_along_a_b_c_e": [5.89, 5.89, 5.36]}, "Ti": {"mean_bond_A": 1.955, "shortest_bond_A": 1.904, "coordination": 5.9, "largest_shift_A": 0.06, "mean_PBEsol_born_charge_along_a_b_c_e": [6.11, 6.11, 5.32]}, "O": {"largest_shift_A": 0.12, "mean_PBEsol_born_charge_along_a_b_c_e": [-3.01, -3.01, -2.67]}}, "framework's_bonds": {"ideal": 48, "lost": 0, "new": 0}, "valence_edge": {"over_the_mean_potential_at_the_oxygen_cores_eV": 122.26, "elements'_shares": {"O": 0.97}}, "conduction_edge": {"over_the_mean_potential_at_the_oxygen_cores_eV": 124.91, "elements'_shares": {"Ti": 0.96}}}, "changes": {"from": "anatase TiO₂, stress-free", "1000 over the mean static permittivity": {"r²SCAN+rVV10": -10.3, "PBEsol": -11.4, "LDA": -4.3, "methods_agree_on_the_sign": "yes"}, "the permittivity between fields of ±1 MV/cm along the most polarisable axis": {"r²SCAN+rVV10": 11.7, "PBEsol": 13.4, "LDA": 4.2, "methods_agree_on_the_sign": "yes"}, "the gap, in eV": {"r²SCAN+rVV10": 0.1, "PBEsol": 0.14, "LDA": 0.14, "HSE06": 0.13, "dielectric-dependent hybrid": 0.4, "methods_agree_on_the_sign": "yes"}}, "r²SCAN+rVV10_structure": {"cell_A": [[3.847, 3.846, 0.01], [3.852, -3.852, 0.0], [-0.012, -0.011, -9.953]], "fractional_positions": {"Hf": "0.0000 0.4958 0.5000; 0.2525 0.7532 0.7562; 0.7475 0.7532 0.2438", "Ti": "0.5000 0.0052 0.5000; 0.2524 0.2483 0.2439; 0.0000 0.0017 0.0000; 0.7476 0.2483 0.7561; 0.5000 0.4906 0.0000", "O": "0.0088 0.4931 0.2893; 0.9912 0.4931 0.7107; 0.9943 0.0108 0.8020; 0.4913 0.0090 0.2937; 0.2512 0.2485 0.0397; 0.2584 0.2421 0.4509; 0.5087 0.0090 0.7063; 0.0057 0.0108 0.1980; 0.2579 0.7585 0.5452; 0.2504 0.7503 0.9657; 0.5050 0.4894 0.8019; 0.7416 0.2421 0.5491; 0.7496 0.7503 0.0343; 0.7421 0.7585 0.4548; 0.7488 0.2485 0.9603; 0.4950 0.4894 0.1981"}}, "notes_on_the_results": {"doubts": ["In r²SCAN+rVV10 and PBEsol a vibration that carries a dipole is so soft that the static permittivity along b (the most polarisable axis in PBEsol) is uncertain by more than 20%.", "In PBEsol the cell is polar, so its permittivity may be a frozen ferroelectric's, and far from that at room temperature."]}, "run_times": ["a search with the learned potential PET-MAD (24 atoms): 75 s on 16 vCPUs (Intel Xeon).", "PBEsol relaxation in VASP, 3 runs (24 atoms): 174 to 246 s each on 16 vCPUs (AMD EPYC, Intel Xeon).", "PBEsol forces on displaced atoms in VASP, 3 runs (24 atoms): 943 to 1,951 s each on 16 vCPUs (AMD EPYC, Intel Xeon).", "r²SCAN+rVV10 relaxation in VASP (24 atoms): 1,218 s on 16 vCPUs (AMD EPYC).", "PBEsol permittivity and Born charges by perturbation theory in VASP, 2 runs (24 atoms): 538 to 710 s each on 16 vCPUs (AMD EPYC, Intel Xeon).", "r²SCAN+rVV10 forces on displaced atoms in VASP, 4 runs (24 atoms): 667 to 1,558 s each on 16 vCPUs (AMD EPYC).", "r²SCAN+rVV10 relaxation under constant forces in VASP, 2 runs (24 atoms): 1,180 to 1,353 s each on 16 vCPUs (AMD EPYC, Intel Xeon).", "r²SCAN+rVV10 levels on a fine mesh in VASP (24 atoms): 405 s on 16 vCPUs (Intel Xeon).", "PBEsol relaxation under constant forces in VASP, 2 runs (24 atoms): 246 to 315 s each on 16 vCPUs (AMD EPYC, Intel Xeon).", "PBEsol levels on a fine mesh in VASP, 2 runs (24 atoms): 301 to 401 s each on 16 vCPUs (AMD EPYC).", "LDA relaxation in VASP (24 atoms): 486 s on 16 vCPUs (AMD EPYC).", "LDA forces on displaced atoms in VASP, 2 runs (24 atoms): 193 to 724 s each on 16 vCPUs (AMD EPYC).", "LDA permittivity and Born charges by perturbation theory in VASP (24 atoms): 533 s on 16 vCPUs (AMD EPYC).", "LDA relaxation under constant forces in VASP, 2 runs (24 atoms): 194 to 224 s each on 16 vCPUs (AMD EPYC).", "LDA levels on a fine mesh in VASP (24 atoms): 291 s on 16 vCPUs (AMD EPYC).", "HSE06 single point in VASP (24 atoms): 700 s on 32 vCPUs (Intel Xeon).", "dielectric-dependent hybrid single point in VASP (24 atoms): 792 s on 32 vCPUs (AMD EPYC)."]}